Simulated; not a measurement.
{"formula": "Rb2AgBrF3", "space_group": "Amm2", "property": "Bader charges", "method": {"name": "r²SCAN, with Bader's analysis of the density", "program": "our DFT code", "known_error": "In our tests on over 100 crystals, our DFT code's and VASP's mean charges of an element differed by 0.01 e in the median, and by about 0.3 e at most, in perchlorates, where our DFT code's match a calculation with all the electrons."}, "notes": ["A Bader charge is not an oxidation state: in a salt it's usually smaller, and in an alloy it also counts how the atoms share the space.", "Our own script averages the atoms' charges, and gives any maximum of the density on a bond between two like atoms of a non-metal or metalloid to those atoms.", "The remaining notes are on the crystal's structure and ground state.", "r²SCAN can choose the wrong magnetic order, or give one to a crystal that really has none."], "caution": "The crystal's structure or ground state is in some doubt; see the notes after the results.", "values": {"mean_charges_e": {"Rb": 0.9, "Ag": 0.95, "Br": -0.5, "F": -0.75}, "mean_basin_volumes_Å3": {"Rb": 26.7, "Ag": 20.4, "Br": 40.2, "F": 16.2}}, "structure": {"cell": {"a": 3.781, "b": 10.711, "c": 8.031}, "sites": [["Rb", "4d", 0, 0.2005, 0], ["Ag", "2b", 0.5, 0, 0.3031], ["Br", "2b", 0.5, 0, 0.6136], ["F", "2b", 0.5, 0, 0.0408], ["F", "4e", 0.5, 0.1939, 0.2828]], "relaxed_in": "r²SCAN", "starting_structure": "a calculated one from the Open Quantum Materials Database"}, "ground_state": {"method": "r²SCAN", "program": "our DFT code", "energy_above_hull_meV_per_atom": 26, "magnetic_order": "antiferromagnetic"}, "notes_on_the_results": {"notes": ["The remaining notes are on the crystal's structure and ground state.", "Without a U, the gap in r²SCAN of a compound with moments on an open d shell can be several times too narrow."]}, "run_times": {"this_property": ["Our DFT code, r²SCAN single point with Bader charges (14 atoms, 192 k-points, spin-polarised): 42 s on 16 vCPUs (Intel Xeon)."]}}